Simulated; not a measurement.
{"formula": "ZrTiAs", "space_group": "I4/mmm", "property": "electric field gradients and quadrupole couplings", "method": {"name": "r²SCAN", "program": "dft", "known_error": "In our tests on 74 crystals, 83 quadrupole couplings of various elements lay typically 10% from the measured ones, and within 25% four times in five, though small ones can be far off."}, "notes": ["The gradients are for atoms at rest. Vzz is the tensor's principal value of largest size. A coupling is the size of eQVzz/h, for the isotope's tabulated quadrupole moment Q (Stone, IAEA, INDC(NDS)-0833, 2021)."], "caution": "Some of these results are doubtful; see the notes after them.", "structure": {"cell": {"a": 3.778, "c": 14.876}, "sites": [["Zr", "4e", 0, 0, 0.1791], ["Ti", "4c", 0, 0.5, 0], ["As", "4e", 0, 0, 0.3709]], "relaxed_in": "r²SCAN", "starting_structure": "a measured one from the Crystallography Open Database"}, "values": {"sites": {"Zr": {"Vzz_1e21_V_per_m2": -5.99, "asymmetry": 0.0, "isotope": "91Zr", "quadrupole_coupling_size_MHz": 25.5, "highest_NQR_line_MHz": 7.65}, "Ti": {"Vzz_1e21_V_per_m2": -3.03, "asymmetry": 0.04, "isotope": "49Ti", "quadrupole_coupling_size_MHz": 18.1, "highest_NQR_line_MHz": 3.88}, "As": {"Vzz_1e21_V_per_m2": 1.55, "asymmetry": 0.0, "Vzz_axis": "along c (towards a neighbouring Zr)", "isotope": "75As", "quadrupole_coupling_size_MHz": 11.6, "highest_NQR_line_MHz": 5.82}}}, "ground_state": {"method": "r²SCAN", "program": "dft", "energy_above_hull_meV_per_atom": 0, "magnetic_order": "none"}, "notes_on_the_results": {"notes": ["By Löwdin's projections, As's p orbital along the axis of Vzz holds 1.31 electrons, and the two across it 1.30 each on average. These counts move charge from anions to cations, so they compare only between sites with like neighbours, and to about 0.03 electron. So small an imbalance says little about the gradient.", "At Zr and Ti, a coarser mesh of k-points may change the gradient by up to a quarter, or by 0.04 × 10²¹ V/m² where it is small."]}, "run_times": {"this_property": ["r²SCAN single point with electric field gradients (6 atoms, 3,888 k-points): 14 s on 16 vCPUs (Intel Xeon).", "r²SCAN single point with electric field gradients (6 atoms, 1,728 k-points): 10 s on 4 vCPUs (AMD EPYC).", "r²SCAN single point (6 atoms, 800 k-points): 7 s on 4 vCPUs (AMD EPYC).", "Together these used 4.9 vCPU-minutes."]}}